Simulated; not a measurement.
{"formula": "Ba3Ti2MoO9", "space_group": "C2/m", "property": "lattice thermal conductivity", "of": {"temperature_K": 600}, "method": {"name": "the phonons' Boltzmann equation with three-phonon, four-phonon and isotope scattering but none by spins, and wave-like tunnelling between branches, on forces from r²SCAN+U", "program": "The DFT code, phono3py 4.13 and FourPhonon 1.3, with our own scripts for the force constants", "known_error": "Our test against measurement left out runs that failed such a check."}, "notes": ["The crystal is taken as perfectly ordered, and any mixing of its elements on one kind of site, as in a solid solution, would usually lower the conductivity, and greatly if their masses differ widely.", "The forces are those of the antiferromagnetic state that was calculated, at 0 K. Heat that the spins carry is left out, and so is their scattering of phonons. That scattering would lower the lattice's part, above all where the spins are disordered. In our test at 300 K, MnF₂, MnO and MnTe, and NiO and Fe₂O₃ with a U, came out at 0.7 to 1.4 times their measured conductivities, but Cr₂O₃ at 3.4 times.", "An element's sites are numbered in the order in which the structure lists them.", "Wavevectors q are in the reciprocal axes of the conventional cell.", "The remaining notes are on the crystal's structure and ground state.", "The gap in r²SCAN+U may be too narrow, but a U on Mo or W can also open a gap in a crystal that is really a metal.", "r²SCAN+U can choose the wrong magnetic order, or give one to a crystal that really has none.", "With a U, an order of the d orbitals can distort a crystal far more than it really does."], "caution": "Some of these results are doubtful; see the notes after them.", "structure": {"cell": {"a": 9.897, "b": 5.672, "c": 6.98, "beta": 90.66}, "sites": [["Ba", "2a", 0, 0, 0], ["Ba", "4i", 0.3334, 0, 0.6683], ["Ti", "4i", 0.3314, 0, 0.1642], ["Mo", "2c", 0, 0, 0.5], ["O", "2b", 0, 0.5, 0], ["O", "4e", 0.25, 0.25, 0], ["O", "4i", 0.1735, 0, 0.3262], ["O", "8j", 0.0825, 0.2515, 0.6687]], "relaxed_in": "r²SCAN+U (U = 1.4 eV on Ti and 2.7 eV on Mo)", "starting_structure": "a calculated one from the Alexandria database"}, "values": {"conductivity_W_per_m_K": null}, "ground_state": {"method": "r²SCAN+U", "program": "dft", "energy_above_hull_meV_per_atom": 4, "magnetic_order": "antiferromagnetic"}, "notes_on_the_results": {"notes": ["Those differ slightly, which adds to the error of any difference between the runs, and can by itself fail a check.", "The conductivity isn't settled, since the fitted force constants miss the harmonic forces by 5.9%, where the limit is 5%. That is a failure of the fit, which in a magnet or a metal can come of the electrons changing their state as the atoms move.", "The fitted force constants miss the cubic forces by 48.3%, where the limit is 25%. That is a failure of the fit, which in a magnet or a metal can come of the electrons changing their state as the atoms move. Its phonons' widths are on average 19.5% of their frequencies, counting none as over 100%, where we trust this perturbation theory only up to 8%. Without four-phonon scattering, whose calculated rates are unsure once they are so high, the mean width would be 11.4%. The solution itself came to 1.57 W/(m K), as a mean over directions. That and the figures below may be far off, and count as no values. In our tests, crystals that were too anharmonic mostly came out at 0.4 to 0.9 times their measured conductivities, but CuI at 4 times. The force constants were fitted to the forces in 46 randomly displaced supercells, with Born charges found by perturbation theory with PBEsol+U, on the crystal as relaxed in that, with a U of 4.38 eV on Mo.", "By direction, the solution came to 1.50 W/(m K) along a, 1.63 along b and 1.58 along c, and its principal values are 1.42, 1.63 and 1.67. The lowest lies 35° from a.", "The heat capacity is 3.00 MJ/(m³ K). In displacements as large as classical thermal motion's, the cubic forces are 24% of the harmonic ones. The strongest bonds set that figure, which says little of a loosely held atom. Over all the modes, most of which carry little heat, the phonons' widths are on average 19.5% of their frequencies, and would be 11.4% without four-phonon scattering. Four-phonon collisions make 31% of the scattering of those that carry the heat.", "Half of the heat is carried by phonons below 121 cm⁻¹, and nine tenths below 357, in a spectrum that reaches 744. Half is carried by free paths of over 0.59 nm, in modes that hold 7.4% of the heat capacity. Half is carried by phonons that are faster than 2.5 km/s, and half by those that live longer than 0.32 ps. These medians follow whichever modes still carry the heat, so more scattering can raise them.", "By frequency, in steps of 50 cm⁻¹ from zero, the shares of the heat are 18, 24, 11, 8, 15, 8, 6, 4, 2 and 3%, with 2% above 500. By branch, counted from the lowest at each wavevector, the first 6 carry 10, 19, 14, 2, 1 and 2%, and the other 39 together 53%.", "These are the 8 modes with the largest shares of the heat on this mesh of 490 wavevectors, each with its number of equivalent wavevectors, its frequency, speed and lifetime, and their joint share: branch 3 at q = (0, 0, 1/7), ×2, 48 cm⁻¹, 6.7 km/s, 1.9 ps, 2.4%; branch 3 at q = (0, 1/7, 0), ×2, 57 cm⁻¹, 6.3 km/s, 1.3 ps, 1.9%; branch 3 at q = (1/5, 0, 0), ×2, 46 cm⁻¹, 6.5 km/s, 1.6 ps, 1.9%; branch 2 at q = (1/5, 0, 1/7), ×2, 39 cm⁻¹, 3.8 km/s, 4.5 ps, 1.6%; branch 2 at q = (1/5, 0, 0), ×2, 27 cm⁻¹, 3.9 km/s, 3.4 ps, 1.4%; branch 2 at q = (0, 1/7, 1/7), ×4, 43 cm⁻¹, 3.5 km/s, 1.9 ps, 1.4%; branch 2 at q = (1/5, 1/7, 1/7), ×4, 50 cm⁻¹, 3.5 km/s, 2.2 ps, 1.4%; branch 3 at q = (1/5, 1/7, 0), ×4, 71 cm⁻¹, 5.8 km/s, 0.59 ps, 1.1%. The modes nearest Γ also stand for the longer waves that the mesh misses, so their shares, and those of the lowest frequencies, depend on the mesh. The four-phonon rates are sampled at random, so the lifetime and share of a mode that is scattered mostly that way can be far off.", "It would be 19% higher without four-phonon scattering, the same with one isotope of each element, and the same by relaxation times, which treat every collision as resisting the flow. Tunnelling between modes gives 67% of it, or 1.1 W/(m K), which is left out of the shares of the heat above. Our own correction for the longest sound waves, which phono3py's mesh samples poorly, gives 3% of the conductivity. In grains of 100 nm, whose walls scatter every phonon, it is 1.56 W/(m K), or 99% as much. That includes 1.1 W/(m K) of tunnelling, which was calculated again with the walls' scattering added to the modes' widths. Of the heat in those grains, tunnelling aside, half is carried below 125 cm⁻¹ and nine tenths below 359, and the lowest three branches carry 40%. With tunnelling, the conductivity within such a grain is 1.49 W/(m K) along a, 1.62 along b and 1.56 along c. Tunnelling isn't calculated again for the mean values without four-phonon scattering and with one isotope of each element, but is held at 1.1 W/(m K).", "By the fitted force constants, the lowest optical mode at Γ is 82 cm⁻¹, with 42% of its kinetic energy on O (23% on O4 and 13% on O2), 32% on Ti and 26% on Ba (15% on Ba1 and 11% on Ba2); and the lowest mode of the waves that double the cell, at q = (0, 0, 1/2), is 65 cm⁻¹, moving the atoms mostly along b, with 71% of its kinetic energy on Ba (46% on Ba1 and 25% on Ba2) and 26% on Ti. A mode can be low because its atoms are heavy, so these shares needn't show which atom is held most loosely.", "At 600 K its phonons are strongly damped. Heat then also shifts their frequencies, which is left out, and can change the value by a third or more.", "A separate calculation of its harmonic spectrum, by frozen waves, found no imaginary mode at its own wavevectors.", "The remaining notes are on the crystal's structure and ground state.", "The crystal's relaxation began in space group P-3m1 with 15 atoms in the primitive cell, and didn't keep that symmetry."]}, "run_times": {"this_property": ["Drawing of randomly displaced supercells: 3 s on 4 vCPUs (AMD EPYC).", "r²SCAN+U single point, 50 runs (spin-polarised): from 53 s (90 atoms, 4 k-points) to 18 min (150 atoms, 6 k-points) on 16 vCPUs (AMD EPYC), summing to 3.2 h.", "r²SCAN+U single point, 2 runs (spin-polarised): 27 min (120 atoms, 3 k-points) and 35 min (150 atoms, 6 k-points) on 16 vCPUs (AMD EPYC).", "PBEsol+U single point, 5 runs (30 atoms, 24 k-points, spin-polarised): 19 to 26 s each on 4 vCPUs (AMD EPYC), summing to 1.9 min.", "PBEsol+U single point, 2 runs (30 atoms, spin-polarised): 31 s (120 k-points) and 34 s (144 k-points) on 16 vCPUs (AMD EPYC).", "PBEsol+U search for the lowest filling of the orbitals (30 atoms, 8 k-points, spin-polarised, light settings): 82 s on 4 vCPUs (AMD EPYC).", "PBEsol+U relaxation (30 atoms, 60 k-points, spin-polarised, 8 steps): 37 s on 16 vCPUs (AMD EPYC).", "PBEsol+U single point with band energies, 4 runs (30 atoms, 120 k-points, spin-polarised): from 30 s (bands at 22 k-points) to 87 s (bands at 208 k-points) on 16 vCPUs (AMD EPYC), summing to 3.2 min.", "PBEsol+U DFPT permittivity and Born charges with their ground state (30 atoms, 120 k-points, 288-point k-mesh for the field's response in a reduced basis, spin-polarised): 8.0 min on 32 vCPUs (AMD EPYC).", "phono3py and FourPhonon, phonon Boltzmann transport with three-phonon scattering and randomly sampled four-phonon processes, after a fit of force constants to given forces (15 atoms, 490 three-phonon q-points): 5.9 min on 16 vCPUs (Intel Xeon).", "Together these used 74 vCPU-hours."]}}